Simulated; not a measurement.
{"formula": "AgCoO2", "space_group": "P6_3/mmc", "property": "relaxed structure and formation energy", "method": {"name": "r²SCAN+U (U = 2.3 eV on Co)", "program": "dft", "known_error": "On oxides and halides with a U in our tests, it missed measured formation enthalpies by 0.03 eV per atom and volumes by 1% on average. Its competing phases and elements may have used any of our builds. Put on one zero, their energies agreed within 0.13 meV per atom in nine of ten, but about one magnetic run in fifty ended in another state."}, "notes": ["A learned potential took the relaxation's first steps, and DFT finished it. No distortion of lower symmetry was looked for, except any that an order of spins or orbitals brings, so the crystal may be unstable against one.", "The hull is built from a list of measured and predicted phases of these elements, in the same method. Most of those were relaxed by a learned potential and then loosely by DFT, which in a few left the potential's cell as it was.", "The energies of the metals with a U, and of O₂, F₂ and Cl₂, each have a shift that is fitted to measured formation enthalpies.", "A label such as Ag1 counts that element's sites, in the structure's order.", "The formation energy is relative to fcc Ag, Co's fitted energy and O₂'s fitted energy.", "The relaxed crystal is itself among the listed phases, one from the Materials Project.", "r²SCAN+U puts Cu's and Ag's filled d levels too high, so such a compound's gap is typically 0.8 to 1.5 eV too narrow, and can close."], "caution": "Some of these results are doubtful; see the notes after them.", "values": {"formation_energy_eV_per_atom": -0.935, "energy_above_hull_meV_per_atom": 0, "band_gap_eV": 1.73, "gap_is_direct": false, "least_direct_gap_eV": 2.39, "density_g_per_cm3": 7.57, "volume_Å3_per_atom": 10.9, "magnetic_order": "none", "dimensions_of_bonding": 3, "is_polar": false, "nearest_neighbours_Å": {"Co–O": 1.91, "Ag–O": 2.1}, "neighbours": {"Ag1": "2 O at 2.10 Å (180° apart) and 6 Ag at 2.87 Å", "Ag2": "2 O at 2.10 Å (180° apart) and 6 Ag at 2.87 Å", "Co": "6 O at 1.91 Å [CoO₆ octahedron, angles 83 to 97°]", "O1": "3 Co at 1.91 Å and 1 Ag at 2.10 Å", "O2": "3 Co at 1.91 Å and 1 Ag at 2.10 Å"}, "shortest_distances_of_other_pairs_Å": {"Co–Co": 2.87, "Ag–Co": 3.48}, "lowest_mixture_of_other_formulas": [{"formula": "Co3O4", "space_group": "Fd-3m", "share_of_atoms": 0.583, "formation_energy_eV_per_atom": -1.309, "structure_is_from": "the Materials Project"}, {"formula": "Ag2O", "space_group": "Pn-3m", "share_of_atoms": 0.25, "formation_energy_eV_per_atom": -0.197, "structure_is_from": "the Materials Project"}, {"formula": "AgO", "space_group": "P2_1/c", "share_of_atoms": 0.167, "formation_energy_eV_per_atom": -0.23, "structure_is_from": "the Materials Project"}], "energy_above_that_mixture_meV_per_atom": -84}, "structure": {"cell": {"a": 2.867, "c": 24.508}, "sites": [["Ag", "2a", 0, 0, 0], ["Ag", "2c", "1/3", "2/3", 0.25], ["Co", "4f", "1/3", "2/3", 0.625], ["O", "4e", 0, 0, 0.0858], ["O", "4f", "1/3", "2/3", 0.1642]], "relaxed_in": "r²SCAN+U (U = 2.3 eV on Co)", "before_relaxation": {"source": "a calculated one from the Materials Project", "space_group": "P6_3/mmc", "cell": {"a": 3.044, "c": 24.941}, "sites": [["Ag", "2a", 0, 0, 0], ["Ag", "2c", "1/3", "2/3", 0.25], ["Co", "4f", "1/3", "2/3", 0.625], ["O", "4e", 0, 0, 0.0844], ["O", "4f", "1/3", "2/3", 0.1656]]}}, "notes_on_the_results": {"notes": ["Through its 6 O, Co shares edges with 6 Co. That count leaves out Ag.", "Another structure of this formula, one from the Materials Project in space group R-3m, is level with the crystal, and has nearly the same volume.", "This is the lowest state found from six collinear starts. With the two compared states relaxed and with the full k-points, the best magnetic state is antiferromagnetic, with moments of up to 2.0 μB, and lies 561 meV per Co higher.", "Occupations of the d shells' natural orbitals, out of 1 for each spin, with U = 2.3 eV on Co: Co, 0.99 × 3, 0.33 × 2 in both spins.", "A run that starts from free atoms' orbitals, with high parallel spins, ends instead in a metal with moments of 1.9 μB. That lies 208 meV per atom above the lowest state that a search of the orbitals finds, with both on a starting guess that a learned potential had relaxed and DFT hadn't.", "The band gap is indirect, from a point near k = (0.29, 0.26, 0) to a point near k = (0.31, 0, 0). The least direct gap lies at a point near k = (0.28, 0, 0). Here k is in the reciprocal axes of the conventional cell."]}, "run_times": {"relaxation_and_ground_state": ["r²SCAN+U single point, 17 runs (16 atoms): from 7 s (49 k-points, light settings) to 39 s (64 k-points, spin-polarised) on 4 vCPUs (AMD EPYC), summing to 6.8 min.", "r²SCAN+U single point, 2 runs (32 atoms, spin-polarised): 46 s (100 k-points, light settings) and 2.8 min (280 k-points) on 16 vCPUs (AMD EPYC).", "r²SCAN+U search for the lowest filling of the orbitals, 2 runs (16 atoms, 25 k-points, spin-polarised, light settings): 3.1 to 6.6 min each on 4 vCPUs (AMD EPYC).", "r²SCAN+U relaxation (16 atoms, 64 k-points, 6 steps): 13 s on 4 vCPUs (AMD EPYC).", "r²SCAN+U relaxation, 3 runs (32 atoms, spin-polarised): from 60 s (48 k-points, 9 steps) to 4.2 min (280 k-points, 6 steps) on 16 vCPUs (AMD EPYC), summing to 6.7 min.", "r²SCAN+U single point with band energies (16 atoms, 338 k-points, bands at 54 k-points): 10 s on 16 vCPUs (AMD EPYC).", "r²SCAN+U single point with band energies (16 atoms, 338 k-points, bands at 34 k-points): 26 s on 4 vCPUs (AMD EPYC).", "Together these used 3.9 vCPU-hours."]}}